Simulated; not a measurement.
{"formula": "Pb5V3O12Cl", "space_group": "P6_3/m", "property": "orbital make-up of the electronic states", "method": {"name": "r²SCAN, with Löwdin's projections of the states", "program": "our DFT code", "known_error": "In our tests on 61 crystals, our DFT code and VASP agreed within 0.05 eV on a centre and 1 point on a share nine times in ten, but another choice of orbitals often changes a share by 10 to 60% of itself, and typically moves a centre by 0.1 eV, or by 0.3 for an early metal's d and 0.7 for a metal's p."}, "notes": ["Our DFT code projects the states on free atoms' orbitals, made orthogonal by Löwdin's method, and our own script averages over energy, so counts and shares are approximate.", "A shell's centre is the mean energy of the middle 80% of its filled states, over all its element's atoms, and its marks are the means around their 10% and 90% points. Its count includes its share of the bonds, so a formally empty shell has one too.", "What a shell has below the lowest energy that is counted, as in the 2s bands of N, O and F, is left out, so its count can be short.", "Energies are from the valence-band top, and states are counted down to −12 eV, or −17 for Pb 6s. A shell may have gaps between its marks, so its centre is a mean and needn't be a level. Weight in a distant band can pull a mark far out, and the centre too.", "The shares of the highest filled and the lowest empty state are means over any states that are degenerate with them. Those within 0.3 eV can differ, since a flatter band nearby can outweigh that state.", "The rest of the states lies in shells that aren't named, such as most elements' outer s, or in no orbital, as between the atoms. Most metals' empty p shells aren't projected on, so their neighbours' counts and shares take in part of that weight.", "These states are calculated without spin–orbit coupling, which would split Pb 6p.", "The remaining notes are on the crystal's structure and ground state.", "In our tests on thirteen oxides of pentavalent V, the gap in r²SCAN was from 13% narrower than the measured one to 30% wider, and more often wider.", "With spin–orbit coupling a gap in r²SCAN is usually too narrow, so it needn't be nearer the real one than the gap without."], "caution": "The crystal's structure or ground state is in some doubt; see the notes after the results.", "values": {"filled_shells": {"Pb 6s": {"electrons_per_atom": 1.9, "centre_eV": -5.43, "lower_mark_eV": -7.2, "upper_mark_eV": -0.7}, "Pb 6p": {"electrons_per_atom": 0.8, "centre_eV": -3.35, "lower_mark_eV": -4.3, "upper_mark_eV": -1.6}, "V 3d": {"electrons_per_atom": 3.0, "centre_eV": -3.47, "lower_mark_eV": -4.7, "upper_mark_eV": -1.9}, "O 2p": {"electrons_per_atom": 4.8, "centre_eV": -2.57, "lower_mark_eV": -4.6, "upper_mark_eV": -1.1}, "Cl 3p": {"electrons_per_atom": 5.5, "centre_eV": -1.7, "lower_mark_eV": -3.5, "upper_mark_eV": -0.6}}, "shares_within_0.3_eV_of_the_valence_band_top_percent": {"O 2p": 61, "Pb 6s": 23, "Cl 3p": 9, "V 3d": 4, "Pb 6p": 2, "the rest": 2}, "shares_within_0.3_eV_of_the_conduction_band_bottom_percent": {"V 3d": 66, "O 2p": 16, "Pb 6p": 15, "the rest": 2}, "shares_of_the_highest_filled_state_percent": {"O 2p": 62, "Pb 6s": 24, "Cl 3p": 9, "V 3d": 3, "Pb 6p": 2, "the rest": 1}, "shares_of_the_lowest_empty_state_percent": {"V 3d": 65, "Pb 6p": 21, "O 2p": 11, "the rest": 2}}, "structure": {"cell": {"a": 10.443, "c": 7.264}, "sites": [["Pb", "4f", "1/3", "2/3", 0.0091], ["Pb", "6h", 0.2613, 0.0256, 0.25], ["V", "6h", 0.4132, 0.3858, 0.25], ["O", "6h", 0.1602, 0.656, 0.25], ["O", "6h", 0.5176, 0.1224, 0.25], ["O", "12i", 0.0877, 0.3591, 0.5634], ["Cl", "2b", 0, 0, 0]], "relaxed_in": "r²SCAN", "starting_structure": "a measured one from the Crystallography Open Database"}, "ground_state": {"method": "r²SCAN", "program": "our DFT code", "energy_above_hull_meV_per_atom": 0, "magnetic_order": "none"}, "notes_on_the_results": {"notes": ["The remaining notes are on the crystal's structure and ground state.", "The ground state's band edges weren't searched for again with spin–orbit coupling, so its gap with that may be too wide."]}, "run_times": {"this_property": ["Our DFT code, r²SCAN single point with density of states (42 atoms, 36 k-points, 288-point k-mesh for the density of states): 78 s on 16 vCPUs (AMD EPYC)."]}}